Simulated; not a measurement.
{"material": "amorphous SiO₂/largely crystalline HfO₂ with an oxide layer of 75% Li and 25% W", "family": "dipole layers between amorphous silica and largely crystalline hafnia", "design": {"dopant": "Li", "codopant": "W", "share": 25}, "added_cations_1e14_per_cm2": {"Li": 5.44, "W": 1.81}, "method": "Learned potentials made this structure. NEP89 quenched the two films, and PET-MAD relaxed them, and then, with every mass set to 25 u, melted the middle of the stack at 5000 K, held it at 3200 K for 4.5 ps, cooled it to 1400 K in 9 ps and then to 100 K, and relaxed it. r²SCAN at 500 eV (PAW, Γ point, dipole correction) then relaxed it for up to 12 steps, towards 0.12 eV/Å. Atoms tagged 0 stayed where the potentials put them, and those tagged 2 moved as one body. The undoped stacks' and crystalline oxides' values were calculated beforehand in the DFT code, with the same PAW files. A threshold shift is the vacuum step of a blank, which is the same stack with a layer of HfO₂, less this stack's.", "check_against_measurements": "This method missed its check: for six elements, differences between mean shifts were 0.32 V off, where 0.25 was allowed and predicting no change gives 0.44. That supports a large change's direction, and not its size. The other quantities are unchecked. No measured shift was compared for Li. No measured shift was compared for W.", "limits": "There is no silicon channel, gate metal or fixed charge, and the layer was put at the interface by hand. The potentials have no explicit long-range electrostatics. PET-MAD's energies favour large dipoles more than r²SCAN's do, so it probably exaggerates differences between layers. The slab's free faces can set its gap. The melt's height is fixed by an assumed volume for each oxide, which the added thickness mostly repeats.", "note": "This is one small glass. Its step scatters from glass to glass by 0.6 to 1.2 V, depending on the layer, so only the mean of many is a prediction. A state's shares are as the DFT code divides it among the atoms, and another division would give other shares.", "zero_of_the_shifts": "The blank only adds HfO₂ to HfO₂, which should shift nothing, yet its vacuum step lies 0.26 ± 0.05 V from that of the stack with no layer, for an unknown cause. So the zero of these shifts is unsure by about that much, and those from the blank were mostly more negative than the measured ones.", "threshold_shift_of_all_cells_V": {"mean": -0.741, "standard_error": 0.079, "cells": 127, "mean_from_the_stack_with_no_layer": -0.474}, "r2SCAN": {"vacuum_step_hafnia_less_silica_eV": 0.26, "slab_gap_eV": 2.695, "highest_filled_state_shares": {"Si": 0.0, "O": 0.96, "Hf": 0.04, "W": 0.0, "Li": 0.0}, "lowest_empty_state_shares": {"Si": 0.0, "O": 0.39, "Hf": 0.05, "W": 0.55, "Li": 0.01}, "threshold_shift_V": -1.508, "largest_force_left_eV_per_angstrom": 0.091, "dopants": {"Li": {"effective_coordination_number": 3.68, "oxygen_bond_angstrom": 2.023, "share_of_its_oxygens_on_Si": 0.52, "share_of_its_oxygens_on_Hf": 0.74}, "W": {"effective_coordination_number": 4.5, "oxygen_bond_angstrom": 1.853, "share_of_its_oxygens_on_Si": 0.0, "share_of_its_oxygens_on_Hf": 0.8}}, "Si_O_Si_bridges": 40, "oxygens_on_one_Si": 16, "O_O_bonds": 0}, "structure_from_the_learned_potentials": {"cell_angstrom": [10.5, 10.5, 28.0], "elements": "Si O O O O O O Si O Si O O Si O Si Si O O O O O O O Si O Si Si Si O Si O O Si O Si O O O Si Si O O O O O O Si Si O O O O O O Si Si O O O O O Si Si O O O O Si O Si O Si Hf O O Hf O O Hf Hf Hf O O Hf O O Hf O O O O O O Hf Hf O O Hf O O O O O O O O Hf O O Hf O O Hf Hf O O Hf O O O O O O Hf O Hf O O O Hf O O O Hf Hf Hf Hf O O O O O Hf Hf W O W Li O O Li O Li O O O O O Li Li Li", "tags": "11101010101011101001100101010110001111101001011000011100110100110100000121111222111222112121221211121112111222122122121122212111121221212121222211111111111111111", "positions_angstrom": [[6.661, 8.454, 12.002], [2.009, 1.376, 12.122], [9.138, 5.328, 13.258], [4.388, 4.452, 6.089], [8.626, 10.366, 14.542], [7.135, 4.186, 6.022], [4.488, 2.128, 12.237], [8.097, 5.47, 6.397], [6.674, 6.171, 9.998], [2.338, 1.19, 5.833], [6.388, 1.505, 9.816], [5.652, 2.505, 7.466], [5.358, 6.265, 9.0], [3.853, 6.247, 9.621], [8.868, 6.434, 12.14], [0.326, 8.301, 8.458], [7.779, 9.227, 11.137], [5.387, 7.601, 8.067], [7.51, 8.94, 7.0], [8.207, 1.785, 11.669], [0.501, 0.664, 13.963], [2.685, 3.723, 7.801], [7.8, 0.941, 7.59], [1.225, 4.044, 10.631], [9.202, 10.196, 5.444], [7.259, 2.595, 10.674], [0.176, 9.542, 5.776], [2.42, 6.865, 10.252], [9.549, 5.746, 5.696], [3.176, 2.215, 11.303], [9.843, 7.784, 12.053], [5.148, 8.707, 5.805], [6.307, 1.23, 8.238], [0.181, 9.492, 7.39], [5.451, 3.343, 12.809], [2.599, 9.646, 13.347], [8.977, 5.793, 10.65], [1.71, 8.112, 9.419], [7.981, 5.197, 9.508], [5.132, 10.328, 6.061], [7.401, 7.074, 12.541], [1.743, 5.409, 5.861], [5.978, 4.854, 8.303], [2.696, 7.375, 11.786], [0.517, 6.892, 7.668], [3.274, 1.745, 9.725], [1.641, 6.898, 16.08], [0.481, 6.482, 6.094], [0.49, 7.967, 5.308], [2.345, 2.781, 5.376], [3.814, 0.568, 5.516], [4.776, 4.771, 13.207], [9.604, 8.468, 9.485], [0.173, 3.526, 11.732], [2.765, 4.144, 6.231], [6.256, 7.944, 6.736], [8.031, 3.582, 9.675], [4.868, 10.217, 15.702], [8.501, 5.274, 7.973], [3.012, 1.457, 14.648], [6.557, 0.323, 5.398], [7.849, 10.387, 6.329], [2.095, 0.65, 13.663], [6.996, 8.694, 16.597], [1.267, 0.123, 5.204], [1.004, 2.935, 9.416], [5.297, 0.058, 7.687], [2.272, 2.344, 8.546], [1.971, 1.234, 7.417], [5.749, 4.013, 6.912], [7.004, 6.656, 6.117], [9.398, 9.024, 10.996], [9.891, 2.092, 22.361], [7.452, 0.339, 19.21], [10.202, 10.348, 11.324], [2.75, 5.498, 18.425], [9.838, 8.6, 18.248], [3.493, 3.841, 22.788], [2.051, 7.339, 21.266], [4.642, 5.589, 22.354], [4.829, 5.426, 15.221], [2.986, 5.939, 16.376], [7.192, 3.835, 19.057], [9.889, 5.591, 22.37], [5.891, 5.59, 20.769], [5.933, 0.339, 22.735], [1.09, 2.03, 18.399], [1.734, 3.919, 19.04], [8.741, 7.342, 22.796], [0.784, 6.128, 17.324], [8.745, 0.348, 22.796], [1.671, 0.234, 19.082], [8.742, 3.84, 22.791], [4.64, 9.087, 22.36], [7.996, 9.13, 18.363], [0.641, 9.084, 20.784], [4.451, 7.602, 14.751], [10.132, 1.661, 12.254], [9.37, 2.403, 14.0], [0.684, 3.843, 22.734], [8.057, 5.756, 17.395], [5.529, 6.58, 16.849], [5.943, 9.426, 13.095], [3.169, 9.088, 20.972], [7.149, 7.445, 19.15], [8.128, 2.487, 16.08], [6.357, 5.651, 18.578], [8.42, 2.092, 20.972], [0.685, 0.341, 22.734], [7.306, 7.341, 21.262], [4.572, 3.622, 15.755], [3.493, 7.339, 22.787], [9.892, 9.091, 22.371], [8.138, 3.994, 14.571], [8.419, 9.093, 20.985], [3.165, 5.59, 20.971], [4.055, 8.406, 12.944], [0.648, 2.09, 20.779], [1.833, 8.415, 16.635], [6.529, 2.743, 13.846], [0.639, 5.594, 20.782], [3.172, 2.088, 20.978], [5.934, 3.846, 22.735], [7.644, 2.024, 18.096], [3.494, 0.337, 22.791], [1.232, 8.88, 18.496], [6.812, 5.402, 14.913], [2.88, 2.101, 17.558], [2.277, 7.311, 19.173], [7.307, 0.342, 21.268], [4.528, 4.752, 18.568], [8.418, 5.592, 20.981], [5.933, 7.336, 22.73], [9.74, 4.862, 17.562], [7.304, 3.843, 21.262], [4.234, 1.769, 16.249], [4.64, 2.09, 22.367], [9.717, 2.969, 18.257], [5.894, 2.096, 20.784], [6.306, 3.698, 11.445], [0.683, 7.342, 22.744], [5.894, 9.086, 20.777], [2.055, 3.839, 21.262], [2.056, 0.338, 21.263], [5.179, 8.577, 16.384], [9.8, 4.51, 15.681], [9.407, 1.105, 15.507], [4.878, 2.714, 19.126], [8.592, 0.356, 17.079], [2.724, 3.76, 11.241], [6.976, 0.624, 13.518], [1.331, 5.623, 10.262], [5.812, 5.85, 11.785], [1.146, 6.795, 14.586], [5.767, 1.836, 17.585], [4.44, 8.8, 17.912], [0.434, 1.196, 16.558], [5.281, 7.828, 11.401], [7.579, 6.8, 15.946], [1.074, 7.953, 13.091], [0.264, 5.233, 14.209]]}, "structure_after_r2SCAN": {"cell_angstrom": [10.5, 10.5, 28.0], "elements": "Si O O O O O O Si O Si O O Si O Si Si O O O O O O O Si O Si Si Si O Si O O Si O Si O O O Si Si O O O O O O Si Si O O O O O O Si Si O O O O O Si Si O O O O Si O Si O Si Hf O O Hf O O Hf Hf Hf O O Hf O O Hf O O O O O O Hf Hf O O Hf O O O O O O O O Hf O O Hf O O Hf Hf O O Hf O O O O O O Hf O Hf O O O Hf O O O Hf Hf Hf Hf O O O O O Hf Hf W O W Li O O Li O Li O O O O O Li Li Li", "tags": "11101010101011101001100101010110001111101001011000011100110100110100000121111222111222112121221211121112111222122122121122212111121221212121222211111111111111111", "positions_angstrom": [[6.615, 8.405, 11.923], [1.957, 1.363, 12.131], [9.077, 5.284, 13.259], [4.388, 4.452, 6.089], [8.534, 10.306, 14.564], [7.135, 4.186, 6.022], [4.427, 2.137, 12.251], [8.097, 5.47, 6.397], [6.657, 6.148, 9.994], [2.338, 1.19, 5.833], [6.355, 1.475, 9.816], [5.652, 2.505, 7.466], [5.341, 6.265, 9.003], [3.808, 6.205, 9.541], [8.814, 6.382, 12.132], [0.326, 8.301, 8.458], [7.745, 9.166, 11.076], [5.387, 7.601, 8.067], [7.51, 8.94, 7.0], [8.236, 1.762, 11.601], [0.439, 0.51, 13.931], [2.685, 3.723, 7.801], [7.8, 0.941, 7.59], [1.161, 4.019, 10.597], [9.202, 10.196, 5.444], [7.242, 2.561, 10.664], [0.176, 9.542, 5.776], [2.383, 6.81, 10.191], [9.549, 5.746, 5.696], [3.122, 2.216, 11.319], [9.786, 7.734, 12.036], [5.148, 8.707, 5.805], [6.307, 1.23, 8.238], [0.181, 9.492, 7.39], [5.432, 3.306, 12.834], [2.571, 9.576, 13.228], [8.945, 5.725, 10.651], [1.71, 8.104, 9.399], [7.95, 5.163, 9.494], [5.132, 10.328, 6.061], [7.334, 7.021, 12.491], [1.743, 5.409, 5.861], [5.978, 4.854, 8.303], [2.662, 7.272, 11.729], [0.517, 6.892, 7.668], [3.25, 1.748, 9.739], [1.604, 6.928, 15.998], [0.481, 6.482, 6.094], [0.49, 7.967, 5.308], [2.345, 2.781, 5.376], [3.814, 0.568, 5.516], [4.808, 4.776, 13.183], [9.594, 8.43, 9.466], [0.102, 3.487, 11.674], [2.765, 4.144, 6.231], [6.256, 7.944, 6.736], [7.961, 3.547, 9.62], [5.045, 10.254, 15.547], [8.501, 5.274, 7.973], [2.941, 1.298, 14.662], [6.557, 0.323, 5.398], [7.849, 10.387, 6.329], [2.03, 0.546, 13.632], [6.983, 8.702, 16.605], [1.267, 0.123, 5.204], [0.976, 2.915, 9.373], [5.297, 0.058, 7.687], [2.272, 2.344, 8.546], [1.971, 1.234, 7.417], [5.749, 4.013, 6.912], [7.004, 6.656, 6.117], [9.364, 8.979, 10.979], [9.692, 2.076, 22.286], [7.286, 0.318, 19.126], [10.179, 10.294, 11.304], [2.645, 5.52, 18.353], [9.718, 8.431, 18.234], [3.294, 3.824, 22.713], [1.852, 7.323, 21.191], [4.443, 5.572, 22.279], [4.778, 5.413, 15.21], [3.004, 6.084, 16.352], [7.034, 3.769, 19.031], [9.69, 5.575, 22.295], [5.692, 5.574, 20.694], [5.734, 0.322, 22.661], [1.037, 2.0, 18.289], [1.529, 3.961, 18.861], [8.543, 7.326, 22.722], [0.769, 6.109, 17.198], [8.546, 0.332, 22.721], [1.482, 0.208, 19.01], [8.544, 3.823, 22.717], [4.441, 9.07, 22.285], [7.917, 9.082, 18.39], [0.442, 9.068, 20.71], [4.453, 7.573, 14.658], [10.103, 1.615, 12.243], [9.396, 2.36, 13.989], [0.485, 3.826, 22.66], [8.067, 5.682, 17.545], [5.57, 6.601, 16.78], [5.882, 9.338, 13.032], [2.97, 9.072, 20.897], [6.973, 7.442, 19.1], [8.107, 2.373, 16.04], [6.264, 5.614, 18.553], [8.222, 2.076, 20.898], [0.486, 0.325, 22.66], [7.108, 7.325, 21.188], [4.29, 3.629, 15.65], [3.294, 7.323, 22.712], [9.693, 9.074, 22.297], [8.128, 3.909, 14.584], [8.221, 9.077, 20.91], [2.966, 5.573, 20.896], [4.01, 8.328, 12.846], [0.449, 2.074, 20.704], [1.642, 8.465, 16.522], [6.451, 2.654, 13.892], [0.44, 5.578, 20.708], [2.973, 2.072, 20.903], [5.735, 3.83, 22.66], [7.612, 2.009, 18.089], [3.295, 0.321, 22.716], [1.084, 8.855, 18.411], [6.767, 5.242, 15.017], [2.937, 2.037, 17.645], [2.143, 7.32, 19.1], [7.108, 0.326, 21.193], [4.422, 4.768, 18.426], [8.22, 5.576, 20.907], [5.734, 7.32, 22.656], [9.766, 4.828, 17.633], [7.105, 3.826, 21.188], [4.179, 1.771, 16.203], [4.441, 2.073, 22.292], [9.616, 2.911, 18.222], [5.695, 2.08, 20.709], [6.315, 3.646, 11.478], [0.484, 7.325, 22.669], [5.695, 9.069, 20.703], [1.856, 3.823, 21.187], [1.858, 0.322, 21.189], [5.182, 8.587, 16.256], [9.708, 4.478, 15.733], [9.386, 1.025, 15.5], [4.686, 2.601, 18.977], [8.726, 0.307, 17.131], [2.65, 3.752, 11.236], [6.608, 0.368, 14.034], [1.28, 5.587, 10.182], [5.833, 5.768, 11.782], [1.163, 6.739, 14.491], [5.771, 1.88, 17.416], [4.285, 8.836, 17.678], [0.485, 1.283, 16.446], [5.242, 7.804, 11.277], [7.463, 6.663, 16.082], [1.037, 7.882, 13.012], [0.193, 5.2, 14.26]]}, "run_times": ["melt and quench of 2 cells with the learned potential PET-MAD, 64 runs (161 atoms): 2,930 to 5,419 s each on 4 vCPUs (AMD EPYC, Intel Xeon).", "r²SCAN relaxation, 127 runs (161 atoms): 95 to 744 s each on 16 vCPUs (AMD EPYC, Intel Xeon).", "HSE06 single point, 4 runs (161 atoms): 447 to 603 s each on 16 vCPUs (AMD EPYC, Intel Xeon)."]}